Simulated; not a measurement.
{"material": "P6₃/mmc Ti(0001) on P4₂/mnm TaO₂(100)", "family": "joints between two conductors", "design": {"substrate": "TaO2", "film": "Ti", "fit": 1}, "method": "One abrupt interface between two stoichiometric slabs in vacuum, at 0 K, with the film strained to the substrate. Indices are on the axes of each space group's standard setting. Each crystal was relaxed beforehand in r²SCAN+rVV10 in VASP. The learned potential PET-MAD ranked its faces and endings, and with D3 chose the arrangement, and but for magnetic metals and some other magnets set the film's thinning and inner displacements and each slab's far face, which DFT holds as they are. r²SCAN+rVV10 in our DFT code (PAW, 480 eV, dipole correction) relaxed up to 6 Å on each side of the interface, and the same atoms of each slab alone, for up to three pairs of endings. The values are those of the pair with the highest work of separation less the cost of its two cuts, which is the potential's less what the bare slabs gain in DFT.", "check_against_measurements": {"summary": "The works were compared with published values for 30 pairs. The 6 pairs of solid elements, whose values rest on estimated surface energies, were 0.27 J/m² off (root mean square), but the 24 of a metal on a carbide, nitride or boride, mostly measured as liquid drops and then raised by 28% (the median by which the solid metals' calculated surface energies exceed their liquids' measured surface tensions), were 1.3 J/m² too high on average, and their differences hardly beat predicting none (1.15 against 1.26 J/m²). The work functions of 41 faces, nearly all of elements, were 0.31 eV off, and 0.11 eV too low on average. Works between other compounds, and the distance, are unchecked. About a fifth of the library was added after this comparison: most of its magnets, ordered alloys and semimetals, every crystal of over 24 atoms, and those with Pr, Nd or a noble gas.", "properties": {"work of separation": {"bar": "missed, with an error in a change of 1.18 J/m², against a bar of 0.45 and 1.44 for predicting no change", "least_change_taken_as_resolved": "1.45 J/m²"}, "contact potential": {"bar": "missed, with an error in a change of 0.41 eV, against a bar of 0.30 and 0.82 for predicting no change", "least_change_taken_as_resolved": "0.45 eV"}}}, "warnings": ["Nothing tests how far the two crystals would react in time, or whether this interface could be grown. Other faces, endings or oxygen contents can give very different values."], "substrate": {"formula": "TaO2", "space_group": "P4_2/mnm", "lattice_lengths_A": [4.948, 4.948, 2.853], "face": "(100)", "cells_in_the_ending": 1, "outer_planes_before_relaxing": "O, Ta at 1.1 Å, O at 2.1 Å, O at 2.5 Å", "on_the_relaxed_bare_face": "each element's outermost atom lies at a depth of 0.0 Å for O and 1.0 Å for Ta", "bare_work_function_eV": 4.34}, "film": {"formula": "Ti", "space_group": "P6_3/mmc", "lattice_lengths_A": [2.93, 2.93, 4.638], "face": "(0001)", "cells_in_the_ending": 1, "outer_planes_before_relaxing": "Ti, Ti at 2.3 Å", "note": "The lattice lengths are the unstrained crystal's, and the bare levels the strained film's.", "bare_work_function_eV": 4.81}, "fit": "4 cells of Ti(0001) on 2 of TaO₂(100), with [2-1-10] along [001], in 28.2 Å² and 50 atoms; the film is strained by −2.5% and −2.6% in the plane and +1.6% along its normal", "values": {"work_of_separation_J_per_m2": 4.18, "shortest_distance_across_A": 2.03, "contact_potential_eV": 0.47}, "standard_errors": {}, "definitions": {"work_of_separation_J_per_m2": "The energy to part the interface into two relaxed slabs, with the film still strained.", "shortest_distance_across_A": "The shortest distance between an atom of the substrate and one of the film.", "contact_potential_eV": "The film's work function less the substrate's, on the bare faces that join."}, "search": ["the learned potential PET-MAD, with D3's dispersion, relaxed 32 placings, and has a work of separation of 4.27 J/m² for this one", "TaO₂ ends, before relaxing and in one cell of its face, in O, Ta at 1.1 Å, O at 2.1 Å, O at 2.5 Å", "Ti ends, before relaxing and in one cell of its face, in Ti, Ti at 2.3 Å"], "other_endings": [], "bonding": "shortest distance across 2.03 Å (Ti–O, the film's atom first); contacts within 1.17 times their covalent radii and 0.7 Å of both atoms' shortest: Ti–O 21.2 per nm² at 2.03–2.17 Å, Ti–Ta 14.2 per nm² at 2.83–2.85 Å", "structure": {"cell_A": [[-5.707, 0.0, 0.0], [-2.853, -4.948, 0.0], [0.0, 0.0, 35.84]], "symbols": "O Ta O O Ta O O Ta O O Ta O O Ta O O Ta O O Ta O O Ta O O Ta O O Ta O Ti Ti Ti Ti Ti Ti Ti Ti Ti Ti Ti Ti Ti Ti Ti Ti Ti Ti Ti Ti", "substrate_atoms": 30, "positions_from_the_learned_potential_A": [[-4.28, -4.56, 6.63], [-2.85, -0.05, 7.86], [-4.28, -1.33, 8.56], [-5.71, -3.67, 9.21], [-4.28, -2.49, 10.24], [-5.71, -1.33, 11.21], [-4.28, -3.85, 11.66], [-2.85, 0.0, 12.71], [-4.28, -1.1, 13.71], [-5.71, -3.55, 14.08], [-4.35, -2.47, 15.18], [-5.72, -1.39, 16.22], [-4.3, -3.88, 16.56], [-2.83, -0.0, 17.66], [-4.28, -1.29, 18.58], [-7.13, -4.56, 6.63], [-5.7, -0.05, 7.86], [-1.42, -1.33, 8.56], [-2.86, -3.67, 9.21], [-7.13, -2.49, 10.24], [-2.86, -1.33, 11.21], [-7.14, -3.85, 11.66], [0.0, 0.0, 12.71], [-1.43, -1.1, 13.72], [-2.86, -3.52, 14.13], [-7.07, -2.49, 15.19], [-2.85, -1.47, 16.16], [-7.12, -3.92, 16.57], [-2.88, -4.9, 17.68], [-1.43, -1.32, 18.6], [-4.28, -4.75, 29.21], [-2.85, -0.62, 27.01], [-4.27, -4.74, 24.61], [-2.85, -0.63, 22.34], [-4.27, -4.81, 20.12], [-7.13, -4.75, 29.21], [-5.71, -0.62, 27.01], [-7.13, -4.74, 24.61], [-5.7, -0.64, 22.34], [-7.13, -4.81, 20.11], [-2.85, -2.27, 29.21], [-4.28, -3.1, 27.01], [-2.85, -2.27, 24.61], [-4.28, -3.03, 22.14], [-2.85, -2.36, 19.66], [-5.71, -2.27, 29.21], [-7.13, -3.1, 27.01], [-5.7, -2.27, 24.61], [-7.13, -3.03, 22.13], [-5.7, -2.39, 19.61]], "relaxed_positions_A": [[-4.28, -4.56, 6.63], [-2.85, -0.05, 7.86], [-4.28, -1.33, 8.56], [-5.71, -3.67, 9.21], [-4.28, -2.49, 10.24], [-5.71, -1.33, 11.21], [-4.28, -3.85, 11.66], [-2.85, 0.0, 12.71], [-4.27, -1.11, 13.74], [-5.71, -3.58, 14.09], [-4.34, -2.49, 15.18], [-5.71, -1.47, 16.29], [-4.28, -3.95, 16.52], [-2.86, 0.01, 17.65], [-4.28, -1.28, 18.58], [-7.13, -4.56, 6.63], [-5.7, -0.05, 7.86], [-1.42, -1.33, 8.56], [-2.86, -3.67, 9.21], [-7.13, -2.49, 10.24], [-2.86, -1.33, 11.21], [-7.14, -3.85, 11.66], [0.0, 0.0, 12.71], [-1.44, -1.11, 13.74], [-2.85, -3.55, 14.12], [-7.08, -2.48, 15.18], [-2.86, -1.5, 16.22], [-7.14, -3.95, 16.53], [-2.85, -4.9, 17.67], [-1.43, -1.28, 18.58], [-4.29, -4.61, 29.23], [-2.86, -0.49, 27.03], [-4.29, -4.61, 24.64], [-2.86, -0.52, 22.33], [-4.29, -4.68, 20.11], [-7.15, -4.61, 29.23], [-5.72, -0.49, 27.03], [-7.14, -4.61, 24.64], [-5.71, -0.52, 22.33], [-7.13, -4.68, 20.11], [-2.87, -2.14, 29.23], [-4.29, -2.96, 27.03], [-2.86, -2.14, 24.64], [-4.28, -2.9, 22.14], [-2.86, -2.17, 19.73], [-5.72, -2.14, 29.23], [-7.14, -2.96, 27.03], [-5.71, -2.14, 24.64], [-7.13, -2.9, 22.14], [-5.71, -2.17, 19.72]], "largest_force_eV_per_A": 0.064}, "run_times": ["structure search with the learned potential PET-MAD and D3 (50 atoms): 86 s on 16 vCPUs (Intel Xeon).", "r²SCAN+rVV10 relaxation of a slab in our DFT code, 3 runs (20 to 50 atoms): 20 to 359 s each on 16 vCPUs (AMD EPYC).", "r²SCAN+rVV10 single point of a slab in our DFT code, 3 runs (20 to 50 atoms): 26 to 145 s each on 16 vCPUs (AMD EPYC, Intel Xeon)."]}